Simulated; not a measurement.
{"formula": "Ca6N3H2I", "space_group": "P-3m1", "property": "band gap", "method": {"name": "HSE06, without phonons or spin–orbit coupling, but for the values that name the coupling", "program": "dft", "known_error": "In our tests on 150 semiconductors to which it gave 1 to 4 eV, HSE06 missed the measured gap by 0.3 eV on average, and was up to about 1 eV too narrow in ionic ones."}, "notes": ["The change that spin–orbit coupling makes to the gap is from HSE06 made self-consistent with it.", "In our tests on 16 gaps under 4 eV, HSE06 with the coupling was 0.2 eV narrower than measured on average, and it can be 1 eV narrower in an ionic crystal."], "structure": {"cell": {"a": 3.656, "c": 18.872}, "sites": [["Ca", "2c", 0, 0, 0.2394], ["Ca", "2d", "1/3", "2/3", 0.0646], ["Ca", "2d", "1/3", "2/3", 0.6313], ["N", "1a", 0, 0, 0], ["N", "2d", "1/3", "2/3", 0.3041], ["H", "2d", "1/3", "2/3", 0.8479], ["I", "1b", 0, 0, 0.5]], "relaxed_in": "r²SCAN", "starting_structure": "a calculated one, made by putting other elements into a structure from the Materials Project or the Crystallography Open Database and relaxing it with the learned potential PET-OMat"}, "values": {"band_gap_eV": 2.8, "gap_type": "indirect", "valence_top_at": "Γ", "conduction_bottom_at": "M", "least_direct_gap_eV": 3.11, "least_direct_gap_at": "M", "band_gap_with_spin_orbit_eV": 2.45, "least_direct_gap_with_spin_orbit_eV": 3.11}, "ground_state": {"method": "r²SCAN", "program": "dft", "energy_above_hull_meV_per_atom": 20, "band_gap_eV": 2.33, "band_gap_with_spin_orbit_eV": 2.04, "magnetic_order": "none"}, "run_times": {"this_property": ["HSE06 single point with band energies, 2 runs (12 atoms): 14 s (25 k-points, bands at 1 k-point) and 48 s (98 k-points, bands at 4 k-points) on 16 vCPUs (Intel Xeon).", "HSE06+SOC single point with band energies (12 atoms, 25 k-points, bands at 1 k-point): 65 s on 16 vCPUs (Intel Xeon).", "Together these used 34 vCPU-minutes."]}}